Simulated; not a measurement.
{"formula": "Sr2CaAu", "space_group": "Cmcm", "property": "plasma frequency and Fermi velocity", "method": {"name": "r²SCAN", "program": "The DFT code and BoltzTraP2 26.3.1", "known_error": "In our tests on 28 metals, its plasma frequencies missed the measured ones by 13% in the median and were mostly too high, most of all in the magnets Fe and FeSn, at 1.7 and 2.6 times the measured."}, "notes": ["BoltzTraP2 interpolated the bands from 339 irreducible k-points. The sums over the Fermi surface are at 300 K, without spin–orbit coupling. The plasma frequency is Drude's, unscreened. All electrons are taken to have one mean free path λ, which isn't calculated. Correlations that make electrons heavier are left out."], "values": {"plasma_frequency_eV": 3.1, "rms_fermi_velocity_1e5_m_per_s": 3.73, "resistivity_times_mean_free_path_1e-16_ohm_m2": 21.4, "lowest_plasma_frequency_eV": 2.4, "highest_plasma_frequency_eV": 3.61, "resistivity_times_mean_free_path_along_best_axis_1e-16_ohm_m2": 17.1, "resistivity_times_mean_free_path_along_worst_axis_1e-16_ohm_m2": 32.7}, "structure": {"cell": {"a": 4.222, "b": 14.047, "c": 10.41}, "sites": [["Sr", "8f", 0, 0.1425, 0.0683], ["Ca", "4c", 0, 0.4122, 0.25], ["Au", "4c", 0, 0.76, 0.25]], "relaxed_in": "r²SCAN", "starting_structure": "a calculated one from the Alexandria database"}, "ground_state": {"method": "r²SCAN", "program": "dft", "energy_above_hull_meV_per_atom": 25, "magnetic_order": "none"}, "notes_on_the_results": {"notes": ["The plasma frequency is 3.61 eV along c, 3.17 along b and 2.40 along a, with a root mean square of 3.10. On their own k-mesh, these sums have 1.02 states per eV and atom at the Fermi level.", "The resistivity times λ is 17.1 × 10⁻¹⁶ Ω m² along c, 19.6 along b and 32.7 along a, with a harmonic mean of 21.4.", "The remaining notes are on the crystal's structure and ground state.", "Another structure of this formula, one from Alexandria in space group Pnma, lies 15 meV per atom below the crystal."]}, "run_times": {"this_property": ["r²SCAN single point with band energies, 5 runs (8 atoms, 160 k-points): from 10 s (bands at 144 k-points) to 21 s (bands at 339 k-points) on 16 vCPUs, summing to 80 s.", "BoltzTraP2, band interpolation and Boltzmann transport, 3 runs (8 atoms, 8 bands): from 5 s (66 irreducible k-points) to 6 s (339 irreducible k-points) on 4 vCPUs (AMD EPYC), summing to 16 s.", "Together these used 22 vCPU-minutes."]}}